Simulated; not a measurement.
{"formula": "Rb2KInBr6", "space_group": "P2_1/c", "property": "orbital make-up of the electronic states", "method": {"name": "r²SCAN+rVV10, with Löwdin's projections of the states", "program": "our DFT code", "known_error": "In our tests on 61 crystals, our DFT code and VASP agreed within 0.05 eV on a centre and 1 point on a share nine times in ten, but another choice of orbitals often changes a share by 10 to 60% of itself, and typically moves a centre by 0.1 eV, or by 0.3 for an early metal's d and 0.7 for a metal's p."}, "notes": ["Our DFT code projects the states on free atoms' orbitals, made orthogonal by Löwdin's method, and our own script averages over energy, so counts and shares are approximate.", "A shell's centre is the mean energy of the middle 80% of its filled states, over all its element's atoms, and its marks are the means around their 10% and 90% points. Its count includes its share of the bonds, so a formally empty shell has one too.", "Energies are from the valence-band top, and states are counted down to −17 eV. A shell may have gaps between its marks, so its centre is a mean and needn't be a level. Weight in a distant band can pull a mark far out, and the centre too.", "The shares of the highest filled and the lowest empty state are means over any states that are degenerate with them. Those within 0.3 eV can differ, since a flatter band nearby can outweigh that state.", "The rest of the states lies in shells that aren't named, such as most elements' outer s, or in no orbital, as between the atoms. Most metals' empty p shells aren't projected on, so their neighbours' counts and shares take in part of that weight.", "These states are calculated without spin–orbit coupling, which would split Br 4p, In 5p and Rb 4p.", "The remaining notes are on the crystal's structure and ground state.", "The gap of a halide in r²SCAN+rVV10 is typically 25 to 35% too narrow, by our tests."], "caution": "The crystal's structure or ground state is in some doubt; see the notes after the results.", "structure": {"cell": {"a": 7.614, "b": 8.257, "c": 13.519, "beta": 124.03}, "sites": [["Rb", "4e", 0.2218, 0.0841, 0.7539], ["K", "2a", 0, 0, 0], ["In", "2d", 0.5, 0, 0.5], ["Br", "4e", 0.1594, 0.1687, 0.4536], ["Br", "4e", 0.2864, 0.7179, 0.4511], ["Br", "4e", 0.3692, 0.0214, 0.271]], "relaxed_in": "r²SCAN+rVV10", "starting_structure": "a calculated one from the Alexandria database"}, "values": {"filled_shells": {"Rb 4p": {"electrons_per_atom": 6.0, "centre_eV": -8.84, "lower_mark_eV": -8.9, "upper_mark_eV": -8.8}, "K 3p": {"electrons_per_atom": 6.0, "centre_eV": -11.68, "lower_mark_eV": -11.9, "upper_mark_eV": -11.6}, "In 5s": {"electrons_per_atom": 0.9, "centre_eV": -5.22, "lower_mark_eV": -13.3, "upper_mark_eV": -4.4}, "In 5p": {"electrons_per_atom": 1.5, "centre_eV": null, "lower_mark_eV": null, "upper_mark_eV": -2.1}, "Br 4p": {"electrons_per_atom": 5.6, "centre_eV": -0.82, "lower_mark_eV": -2.4, "upper_mark_eV": -0.1}}, "shares_within_0.3_eV_of_the_valence_band_top_percent": {"Br 4p": 99, "the rest": 1}, "shares_within_0.3_eV_of_the_conduction_band_bottom_percent": {"In 5s": 45, "Br 4p": 36, "the rest": 19}, "shares_of_the_highest_filled_state_percent": {"Br 4p": 99, "the rest": 1}, "shares_of_the_lowest_empty_state_percent": {"In 5s": 40, "Br 4p": 29, "the rest": 31}}, "ground_state": {"method": "r²SCAN+rVV10", "program": "our DFT code", "energy_above_hull_meV_per_atom": 11, "magnetic_order": "none"}, "notes_on_the_results": {"notes": ["Part of In 5p lies far down, among the s bands, which pull its lower mark down to −13.3 eV, and can pull its centre too, which comes out at −5.88 eV, so neither is given as a value.", "The highest energy at which Rb 4p holds most of the states is −8.79 eV, and the next band begins 4.25 eV above that. The highest energy at which K 3p holds most of the states is −11.59 eV, and the next band begins 2.70 eV above that.", "The remaining notes are on the crystal's structure and ground state.", "Learned potentials relaxed some other structures of this formula and put them higher, and DFT didn't calculate them, so one may still be lower."]}, "run_times": {"this_property": ["Our DFT code, r²SCAN+rVV10 single point with density of states (20 atoms, 36 k-points, 280-point k-mesh for the density of states): 89 s on 16 vCPUs (Intel Xeon)."]}}